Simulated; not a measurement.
{"step": "CNH2* → NH2* + C*", "face": "Ni₂Al₃(10-11)", "about": "Part of a network of reactions for the thermal atomic layer deposition of Ni2Al3 on itself. The slab was cut from the crystal at rev-vdW-DF2's lattice (a = 4.023, c = 4.895 Å), and is 8.5 Å thick, with its lowest 56% of atoms held and Al outermost. In rev-vdW-DF2 it had the lowest surface energy of 27 endings of 9 low-index faces that aren't polar, each in its smallest cell, at chemical potentials midway between those of the film's equilibria with its two neighbouring solids. In rev-vdW-DF2's tests of this slab with Cl, CO and an adatom, a finer k-mesh than the energies' moved an energy of adsorption by up to 0.01 eV (0.9%), a wider cell (where the site was the same) by 0.01 eV (0.9%), and more held layers by 0.04 eV (2.9%), where the percentages are of those energies' mean size.", "method": "Plane-wave PAW DFT in our DFT code. rev-vdW-DF2 made the structures and vibrations, from starts that learned potentials proposed, and r²SCAN+rVV10, optB88-vdW and RPBE are single points on those structures. optB88-vdW is close kin to rev-vdW-DF2, so their agreement shows little, and RPBE has no dispersion, so it binds large fragments too weakly. A star marks what is adsorbed. Each fragment is alone in its cell on a clean face, where a film that grows is crowded and rough. Energies are electronic, with no zero-point energy unless they say so. The slab is Al60Ni30, with its lowest 50 atoms held, in a cell of 1.21 nm² by 25 Å, with a dipole correction. Its k-mesh is 2×2 shifted for structures and 3×3 for energies, which are extrapolated from a Gaussian smearing of 0.2 eV. Each energy had a search for lower electronic states. rev-vdW-DF2's also tested for a magnet, and the other methods have spin only where it found one. Wavenumbers are with the slab held still, so by the reduced mass the stretch of a bond to one of its atoms is too low, by up to about half where that atom is much the lighter. Reactants and products are each at their lowest found, and apart, from runs that aren't among those timed here. Atoms count as bonded within 1.22 times the sum of their covalent radii plus 0.1 Å, and hollows of different stacking aren't told apart.", "search": "The learned potential PET-MAD began 18 scans and 40 guesses with the bonds half made, and refined the lowest, which it also tried at 24 other places. Another learned potential climbed from 32 copies of the lowest tops. DFT tried 2 of the lowest paths, and a lower one may exist. Moves between sites and conformers are taken to be faster than the step. One calculator jumped between all these structures, which is the likely cause of any warning on its trajectory's energy.", "known_errors": ["Against 15 barriers of small molecules on Ru, Rh, Ir and NiAl, derived from measurements (three are those of functionals that match molecular beams, one of them RPBE), the mean absolute error was 0.41 eV (46% of the mean size) in rev-vdW-DF2, 0.50 (55%) in r²SCAN+rVV10, 0.35 (39%) in optB88-vdW and 0.16 (18%) in RPBE. On average rev-vdW-DF2 put the 7 from the gas 0.56 eV (77%) too low, the 5 splittings on the surface 0.29 eV (31%) too low and the 3 recombinations 0.28 eV (22%) too high. In rev-vdW-DF2, 29 differences between them of over 0.2 eV (0.87 on average) were 58% off, and 86% had the right sign. So rev-vdW-DF2 missed our pass mark (0.2 eV and 25%, with differences under 50% off and 85% right in sign). RPBE met it. Trends between faces are barely tested. No measured case had a halogen, a precursor or a large ligand, or was on Mo or a silicide.", "A random 162 steps were searched again on PET-MAD alone, about three times as hard and from another seed. In rev-vdW-DF2 its top was over 0.1 eV lower (about 14% of a typical barrier) in 24, and that much higher in 11. Only 10 of the lower ones were converged saddles that lead to the products, and those were at most 0.5 eV lower.", "As a test of the program alone, VASP made r²SCAN+rVV10 single points on the same structures for 1099 steps of smaller fragments without spin. Its barriers differed from our DFT code's by a mean 0.004 eV (0.6% of their mean size), and by at most 0.03."], "outcome": "The top is a saddle that was converged on DFT's forces, with a negative curvature along its mode. DFT relaxations from its two sides gave the structures before and after it. Those could stop at 0.05 eV/Å, so either may be a shelf and no true minimum.", "top_above_the_reactants_eV": {"rev-vdW-DF2": 0.62, "r²SCAN+rVV10": 0.67, "optB88-vdW": 0.55, "RPBE": 0.63, "range": "0.12 eV, 19% of their mean size (0.12 eV without RPBE)"}, "reaction_energy_eV": {"rev-vdW-DF2": -1.54, "r²SCAN+rVV10": -1.71, "optB88-vdW": -1.64, "RPBE": -1.56, "range": "0.17 eV, 11% of their mean size (0.17 eV without RPBE)", "signs": "agree"}, "rates": {"about": "By transition-state theory, at kT/h over the highest in free energy of the top and the two sides, with no tunnelling, diffusion or count of equivalent paths. Where two fragments meet, a constant is per site, and is to be multiplied by both coverages. The adsorbate's atoms vibrate harmonically on a rigid slab, with imaginary modes and those under 50 cm⁻¹ raised to that, which understates the entropy of what is loosely bound.", "°C": [200, 300, 400], "forward": {"rev-vdW-DF2_zero_point_change_to_the_top_eV": -0.09, "rev-vdW-DF2_prefactor_over_the_top_at_300_°C_per_s": "1.4e+13", "log10_rate_constant_per_s": {"rev-vdW-DF2": [7.4, 8.4, 9.2], "r²SCAN+rVV10": [6.8, 8.0, 8.8], "optB88-vdW": [8.2, 9.1, 9.8], "RPBE": [7.3, 8.4, 9.2], "range": [1.4, 1.1, 1.0], "range_without_RPBE": [1.4, 1.1, 1.0]}}, "backward": {"rev-vdW-DF2_zero_point_change_to_the_top_eV": -0.05, "rev-vdW-DF2_prefactor_over_the_top_at_300_°C_per_s": "1.3e+13", "log10_rate_constant_per_s": {"rev-vdW-DF2": [-9.4, -5.4, -2.6], "r²SCAN+rVV10": [-11.7, -7.3, -4.2], "optB88-vdW": [-9.6, -5.6, -2.8], "RPBE": [-9.7, -5.7, -2.8], "range": [2.3, 1.9, 1.6], "range_without_RPBE": [2.3, 1.9, 1.6]}}}, "in_rev-vdW-DF2": {"apart": {"CNH2*": "C to 4 Al; N to 1 Al", "C*": "C to 4 Al", "NH2*": "N to 2 Al"}, "along_the_path": {"before": {"eV_against_the_top_on_the_structures_mesh": -0.64, "parting_C1–N2_Å": 1.52, "bonded": "C to 4 Al; N to 1 Al"}, "top": {"eV_against_the_top_on_the_structures_mesh": 0.0, "parting_C1–N2_Å": 2.12, "bonded": "C to 4 Al; N to 1 Al"}, "after": {"eV_against_the_top_on_the_structures_mesh": -1.99, "parting_C1–N2_Å": 3.37, "bonded": "C to 4 Al; N to 2 Al"}}, "at_the_top": {"bonds_to_the_slab_Å": {"C1–Al(s)": [2.0, 2.01, 2.01, 2.07], "N2–Al(s)": [1.91]}, "own_bonds_Å": {"N2–H3": 1.02, "N2–H4": 1.02}, "bader_charge_e": -2.78, "bader_charges_e": {"C1": -2.29, "N2": -1.22, "H3": 0.36, "H4": 0.36}, "work_function_eV": {"clean": 3.87, "with_it": 3.65}, "largest_move_of_a_slab_atom_Å": 0.3, "wavenumbers_cm-1": "345i 146 316 453 475 531 575 577 600 1494 3381 3490", "structure_Å": "C1 0.00 0.00 0.69; N2 0.83 1.39 2.05; H3 1.49 0.86 2.62; H4 0.05 1.72 2.62; Al(s) 1.62 -0.92 -0.08; Al(s) -1.57 0.99 -0.08; Al(s) 1.03 1.72 0.18; Al(s) -0.98 -1.63 0.09"}}, "run_times": ["a search for a fragment's poses with the learned potential PET-MAD (94 atoms): 186 s on 16 vCPUs (Intel Xeon).", "a search for a step's saddles with the learned potential PET-MAD (94 atoms): 574 s on 16 vCPUs (AMD EPYC).", "rev-vdW-DF2 search for a saddle and its ends in our DFT code, with the learned potential PET-MAD choosing the steps (94 atoms): 986 s on 16 vCPUs (Intel Xeon).", "rev-vdW-DF2 relaxation of a slab in our DFT code (90 atoms): 31 s on 16 vCPUs (AMD EPYC).", "rev-vdW-DF2 single point on a slab in our DFT code, with a search for lower electronic states, 3 runs (90 to 94 atoms): 43 to 650 s each on 16 vCPUs (AMD EPYC, Intel Xeon).", "r²SCAN+rVV10 single point on a slab in our DFT code, with a search for lower electronic states, 2 runs (90 to 94 atoms): 123 to 135 s each on 16 vCPUs (AMD EPYC).", "optB88-vdW single point on a slab in our DFT code, with a search for lower electronic states, 2 runs (90 to 94 atoms): 32 to 71 s each on 16 vCPUs (AMD EPYC).", "RPBE single point on a slab in our DFT code, with a search for lower electronic states, 2 runs (90 to 94 atoms): 42 to 59 s each on 16 vCPUs (AMD EPYC, Intel Xeon).", "searches for saddles and their ends with a learned potential, and not DFT (94 atoms): 15 s on one shared H100.", "rev-vdW-DF2 force constants of an adsorbate by finite differences in our DFT code (94 atoms): 866 s on 16 vCPUs (Intel Xeon)."]}